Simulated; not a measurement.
{"formula": "KGeBr3", "space_group": "Pna2_1", "property": "electric field gradients and quadrupole couplings", "method": {"name": "r²SCAN+rVV10", "program": "dft", "known_error": "In our tests on 74 crystals, 83 quadrupole couplings of various elements lay typically 10% from the measured ones, and within 25% four times in five, though small ones can be far off."}, "notes": ["The gradients are for atoms at rest. Vzz is the tensor's principal value of largest size. A coupling is the size of eQVzz/h, for the isotope's tabulated quadrupole moment Q (Stone, IAEA, INDC(NDS)-0833, 2021). A site's number counts its element's sites in the structure's order.", "The remaining notes are on the crystal's structure and ground state.", "The gap of a halide in r²SCAN+rVV10 is typically 25 to 35% too narrow, by our tests."], "values": {"sites": {"K": {"Vzz_1e21_V_per_m2": -0.46, "asymmetry": 0.65, "isotope": "39K", "quadrupole_coupling_size_MHz": 0.665, "highest_NQR_line_MHz": 0.356}, "Ge": {"Vzz_1e21_V_per_m2": -3.77, "asymmetry": 0.34, "isotope": "73Ge", "quadrupole_coupling_size_MHz": 17.9, "highest_NQR_line_MHz": 2.95}, "Br1": {"Vzz_1e21_V_per_m2": 27.2, "asymmetry": 0.21, "Vzz_axis": "towards a neighbouring Ge", "isotope": "79Br", "quadrupole_coupling_size_MHz": 203, "highest_NQR_line_MHz": 102}, "Br2": {"Vzz_1e21_V_per_m2": 26.2, "asymmetry": 0.08, "Vzz_axis": "towards a neighbouring Ge", "isotope": "79Br", "quadrupole_coupling_size_MHz": 195, "highest_NQR_line_MHz": 97.8}, "Br3": {"Vzz_1e21_V_per_m2": 27.6, "asymmetry": 0.12, "Vzz_axis": "towards a neighbouring Ge", "isotope": "79Br", "quadrupole_coupling_size_MHz": 206, "highest_NQR_line_MHz": 103}}}, "structure": {"cell": {"a": 8.149, "b": 7.258, "c": 10.865}, "sites": [["K", "4a", 0.1041, 0.0454, 0], ["Ge", "4a", 0.0288, 0.5225, 0.2291], ["Br", "4a", 0.0152, 0.3838, 0.506], ["Br", "4a", 0.1731, 0.8166, 0.2961], ["Br", "4a", 0.2038, 0.8434, 0.6926]], "relaxed_in": "r²SCAN+rVV10", "starting_structure": "a guess, made by putting other elements into another crystal's structure, and relaxing or resizing it with learned potentials"}, "ground_state": {"method": "r²SCAN+rVV10", "program": "dft", "energy_above_hull_meV_per_atom": 0, "magnetic_order": "none"}, "notes_on_the_results": {"notes": ["By Löwdin's projections, Br1's p orbital along the axis of Vzz holds 1.59 electrons, and the two across it 1.92 each on average; Br2's p orbital along the axis of Vzz holds 1.59 electrons, and the two across it 1.91 each on average; Br3's p orbital along the axis of Vzz holds 1.60 electrons, and the two across it 1.92 each on average. These counts move charge from anions to cations, so they compare only between sites with like neighbours, and to about 0.03 electron. In our tests such counts followed large changes of a gradient, but not always those of about 10%."]}, "run_times": {"this_property": ["r²SCAN+rVV10 single point with electric field gradients (20 atoms, 72 k-points): 33 s on 16 vCPUs (Intel Xeon).", "r²SCAN+rVV10 single point (20 atoms, 72 k-points): 40 s on 16 vCPUs (Intel Xeon).", "Together these used 19 vCPU-minutes."]}}